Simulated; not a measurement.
{"formula": "Cs2KPa2O7", "space_group": "I4/mmm", "property": "plasma frequency and Fermi velocity", "method": {"name": "r²SCAN", "program": "The DFT code and BoltzTraP2 26.3.1", "known_error": "In our tests on 28 metals, its plasma frequencies missed the measured ones by 13% in the median and were mostly too high, most of all in the magnets Fe and FeSn, at 1.7 and 2.6 times the measured."}, "notes": ["BoltzTraP2 interpolated the bands from 641 irreducible k-points. The sums over the Fermi surface are at 300 K, without spin–orbit coupling. The plasma frequency is Drude's, unscreened. All electrons are taken to have one mean free path λ, which isn't calculated. Correlations that make electrons heavier are left out.", "In reality an actinide's 5f bands are much changed by spin–orbit coupling and by correlation, which are left out, so these figures are only a rough guide wherever those bands reach the Fermi level.", "These are the figures of the magnetic order that is given, and can change much with that order.", "The remaining notes are on the crystal's structure and ground state.", "Few compounds of Pa have been made, so a missing competing phase is likelier than usual.", "Without a U, r²SCAN can turn an insulating oxide or halide with moments into a metal.", "r²SCAN can give a metal moments that are too large, or that the real one lacks, and can choose the wrong order."], "caution": "The crystal's structure or ground state is in some doubt; see the notes after the results.", "values": {"plasma_frequency_eV": 1.43, "rms_fermi_velocity_1e5_m_per_s": 1.82, "resistivity_times_mean_free_path_1e-16_ohm_m2": 49.9, "lowest_plasma_frequency_eV": 0.62, "highest_plasma_frequency_eV": 1.69, "resistivity_times_mean_free_path_along_best_axis_1e-16_ohm_m2": 36.5, "resistivity_times_mean_free_path_along_worst_axis_1e-16_ohm_m2": 190, "spin_polarisation_of_current_percent": -48}, "structure": {"cell": {"a": 4.404, "c": 23.776}, "sites": [["Cs", "4e", 0, 0, 0.1919], ["K", "2a", 0, 0, 0], ["Pa", "4e", 0, 0, 0.4089], ["O", "2b", 0, 0, 0.5], ["O", "4e", 0, 0, 0.324], ["O", "8g", 0, 0.5, 0.0888]], "relaxed_in": "r²SCAN", "starting_structure": "a calculated one from the Alexandria database"}, "ground_state": {"method": "r²SCAN", "program": "dft", "energy_above_hull_meV_per_atom": 34, "magnetic_order": "ferromagnetic", "kind_of_order_is_decided_in_this_method": false}, "notes_on_the_results": {"notes": ["The plasma frequency is 1.69 eV in the ab plane and 0.62 along c, with a root mean square of 1.43.", "The resistivity times λ is 36.5 × 10⁻¹⁶ Ω m² in the ab plane and 190 along c, with a harmonic mean of 49.9.", "The mean plasma frequency is 0.73 eV for the majority spin and 1.23 eV for the minority spin, which add in squares. In these sums the two spins have 0.13 and 0.32 states per eV and atom, with root-mean-square velocities of 1.74 and 1.85 × 10⁵ m/s. With one relaxation time, the current's spin polarisation is 48%, in favour of the minority spin.", "The remaining notes are on the crystal's structure and ground state.", "The magnetic order is undecided, since no order with opposed spins was tried.", "The ground state's Fermi level lies about 0.5 eV below a gap of about 3.2 eV, with 1 hole between them for every 12 atoms.", "The moments vanish in a run with spin–orbit coupling, so the magnetic order that is given may exist only without it."]}, "run_times": {"this_property": ["r²SCAN single point with band energies, 7 runs (12 atoms, 512 k-points, spin-polarised): from 14 s (bands at 108 k-points) to 54 s (bands at 320 k-points) on 16 vCPUs, summing to 4.5 min.", "BoltzTraP2, band interpolation and Boltzmann transport, 4 runs (12 atoms, 11 bands): from 4 s (108 irreducible k-points) to 6 s (641 irreducible k-points) on 4 vCPUs (AMD EPYC), summing to 21 s.", "Together these used 73 vCPU-minutes."]}}